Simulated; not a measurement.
{"series": "Core levels after a step on amorphous HfO₂ with 6.7 OH per nm²: first a precursor of Hf binds at O–H and loses NMe₂ as HNMe₂; and in this step the grafted group loses NMe₂ as HNMe₂ to another O–H", "what_changes": "the rest of the precursor", "about": "These values are gathered from the members' own records, and the series may have further members that aren't given here. A pair of members is compared in the methods that have both. The methods disagree on it if two put it in opposite orders, each by more than any stated margin, and it's otherwise too close to tell if one is within that margin. Signs are counted likewise. A percentage is null where the mean size is within the margin. Agreement between methods doesn't show that they're right.", "quantities": [{"quantity": "Hf 4f7/2 binding energy from the clean face's vacuum level, in eV", "methods_and_checks": ["Plane-wave PAW DFT in VASP 6.6.1, as the difference of total energies with and without a core hole, corrected on a surface for the hole's periodic images. Each functional takes the same structure, which r²SCAN+rVV10 in our DFT code relaxed, mostly from a learned potential's proposal. Each element's binding energies are tied to one measured line, so the functionals' agreement on their size shows little, and it's their changes between members that test them. The runs have a frozen core, and on our test molecules r²SCAN's 2p shifts of Al, Si, P and S were on average 6 to 7% larger than all-electron PySCF's, by up to 0.6 eV, and some metals' were off by as large a share or more. A small shift whose initial- and final-state parts nearly cancel can be off by a larger one. A member with unlike atoms of an element gives the sort that its note names. Unless the quantity names an element, that atom can be of another element from one member to the next, as the one that binds comes first. Outside metals each face has its own zero, its vacuum level, so a change of binding energy between faces includes that of their potentials, and spectra wouldn't show it as it stands. Members can differ in their site and coverage, and their own records have the known errors."], "members": [{"member": "Hf(NMe₂)₄", "note": "4f7/2 of Hf in C4H12HfN2, bonded to 2 N, and to 4 O of the surface; its sort is unchecked against measurements", "r²SCAN": 20.24, "HSE06": 20.23, "PBEsol": 19.92}, {"member": "HfCp(NMe₂)₃", "note": "4f7/2 of Hf in C7H11HfN, bonded to N and 5 C, and to 3 O of the surface; its sort is unchecked against measurements", "r²SCAN": 20.58, "HSE06": 20.52, "PBEsol": 20.26}], "agreement": {"margin": 0.1, "all methods": {"on_each_member's_sign": {"agree": 2, "disagree": 0}, "on_each_pair's_order": {"agree": 1, "disagree": 0}}, "HSE06 against r²SCAN": {"on_each_member's_sign": {"agree": 2, "disagree": 0}, "on_each_pair's_order": {"agree": 1, "disagree": 0}, "mean_difference": -0.035, "mean_absolute_difference_as_percent_of_the_mean_size": 0.2, "mean_absolute_difference_in_changes_between_members_as_percent_of_their_mean_size": 14.7}, "PBEsol against r²SCAN": {"on_each_member's_sign": {"agree": 2, "disagree": 0}, "on_each_pair's_order": {"agree": 1, "disagree": 0}, "mean_difference": -0.32, "mean_absolute_difference_as_percent_of_the_mean_size": 1.6, "mean_absolute_difference_in_changes_between_members_as_percent_of_their_mean_size": 0.0}}}, {"quantity": "N 1s binding energy from the clean face's vacuum level, in eV", "methods_and_checks": ["Plane-wave PAW DFT in VASP 6.6.1, as the difference of total energies with and without a core hole, corrected on a surface for the hole's periodic images. Each functional takes the same structure, which r²SCAN+rVV10 in our DFT code relaxed, mostly from a learned potential's proposal. Each element's binding energies are tied to one measured line, so the functionals' agreement on their size shows little, and it's their changes between members that test them. The runs have a frozen core, and on our test molecules r²SCAN's 2p shifts of Al, Si, P and S were on average 6 to 7% larger than all-electron PySCF's, by up to 0.6 eV, and some metals' were off by as large a share or more. A small shift whose initial- and final-state parts nearly cancel can be off by a larger one. A member with unlike atoms of an element gives the sort that its note names. Unless the quantity names an element, that atom can be of another element from one member to the next, as the one that binds comes first. Outside metals each face has its own zero, its vacuum level, so a change of binding energy between faces includes that of their potentials, and spectra wouldn't show it as it stands. Members can differ in their site and coverage, and their own records have the known errors."], "members": [{"member": "Hf(NMe₂)₄", "note": "1s of N in C4H12HfN2, bonded to 2 C and Hf, and to Hf of the surface; its sort is unchecked against measurements", "r²SCAN": 402.23, "HSE06": 402.34, "PBEsol": 402.39}, {"member": "HfCp(NMe₂)₃", "note": "1s of N in C7H11HfN, bonded to 2 C and Hf, and to Hf of the surface; its sort is unchecked against measurements", "r²SCAN": 402.46, "HSE06": 402.58, "PBEsol": 402.61}], "agreement": {"margin": 0.1, "all methods": {"on_each_member's_sign": {"agree": 2, "disagree": 0}, "on_each_pair's_order": {"agree": 1, "disagree": 0}}, "HSE06 against r²SCAN": {"on_each_member's_sign": {"agree": 2, "disagree": 0}, "on_each_pair's_order": {"agree": 1, "disagree": 0}, "mean_difference": 0.115, "mean_absolute_difference_as_percent_of_the_mean_size": 0.0, "mean_absolute_difference_in_changes_between_members_as_percent_of_their_mean_size": 4.3}, "PBEsol against r²SCAN": {"on_each_member's_sign": {"agree": 2, "disagree": 0}, "on_each_pair's_order": {"agree": 1, "disagree": 0}, "mean_difference": 0.155, "mean_absolute_difference_as_percent_of_the_mean_size": 0.0, "mean_absolute_difference_in_changes_between_members_as_percent_of_their_mean_size": 4.3}}}, {"quantity": "C 1s binding energy from the clean face's vacuum level, in eV", "methods_and_checks": ["Plane-wave PAW DFT in VASP 6.6.1, as the difference of total energies with and without a core hole, corrected on a surface for the hole's periodic images. Each functional takes the same structure, which r²SCAN+rVV10 in our DFT code relaxed, mostly from a learned potential's proposal. Each element's binding energies are tied to one measured line, so the functionals' agreement on their size shows little, and it's their changes between members that test them. The runs have a frozen core, and on our test molecules r²SCAN's 2p shifts of Al, Si, P and S were on average 6 to 7% larger than all-electron PySCF's, by up to 0.6 eV, and some metals' were off by as large a share or more. A small shift whose initial- and final-state parts nearly cancel can be off by a larger one. A member with unlike atoms of an element gives the sort that its note names. Unless the quantity names an element, that atom can be of another element from one member to the next, as the one that binds comes first. Outside metals each face has its own zero, its vacuum level, so a change of binding energy between faces includes that of their potentials, and spectra wouldn't show it as it stands. Members can differ in their site and coverage, and their own records have the known errors."], "members": [{"member": "Hf(NMe₂)₄", "note": "1s of C in C4H12HfN2, bonded to 3 H and N; its sort is unchecked against measurements", "r²SCAN": 289.62, "HSE06": 289.67, "PBEsol": 289.56}, {"member": "HfCp(NMe₂)₃", "note": "1s of C in C7H11HfN, bonded to 3 H and N; its sort is unchecked against measurements", "r²SCAN": 289.77, "HSE06": 289.82, "PBEsol": 289.71}], "agreement": {"margin": 0.1, "all methods": {"on_each_member's_sign": {"agree": 2, "disagree": 0}, "on_each_pair's_order": {"agree": 1, "disagree": 0}}, "HSE06 against r²SCAN": {"on_each_member's_sign": {"agree": 2, "disagree": 0}, "on_each_pair's_order": {"agree": 1, "disagree": 0}, "mean_difference": 0.05, "mean_absolute_difference_as_percent_of_the_mean_size": 0.0, "mean_absolute_difference_in_changes_between_members_as_percent_of_their_mean_size": 0.0}, "PBEsol against r²SCAN": {"on_each_member's_sign": {"agree": 2, "disagree": 0}, "on_each_pair's_order": {"agree": 1, "disagree": 0}, "mean_difference": -0.06, "mean_absolute_difference_as_percent_of_the_mean_size": 0.0, "mean_absolute_difference_in_changes_between_members_as_percent_of_their_mean_size": 0.0}}}, {"quantity": "shift from the substrate's own line, of a surface atom that the species has changed, in eV", "methods_and_checks": ["Plane-wave PAW DFT in VASP 6.6.1, as the difference of total energies with and without a core hole, corrected on a surface for the hole's periodic images. Each functional takes the same structure, which r²SCAN+rVV10 in our DFT code relaxed, mostly from a learned potential's proposal. Each element's binding energies are tied to one measured line, so the functionals' agreement on their size shows little, and it's their changes between members that test them. The runs have a frozen core, and on our test molecules r²SCAN's 2p shifts of Al, Si, P and S were on average 6 to 7% larger than all-electron PySCF's, by up to 0.6 eV, and some metals' were off by as large a share or more. A small shift whose initial- and final-state parts nearly cancel can be off by a larger one. A member with unlike atoms of an element gives the sort that its note names. Unless the quantity names an element, that atom can be of another element from one member to the next, as the one that binds comes first. Outside metals each face has its own zero, its vacuum level, so a change of binding energy between faces includes that of their potentials, and spectra wouldn't show it as it stands. Members can differ in their site and coverage, and their own records have the known errors."], "members": [{"member": "Hf(NMe₂)₄", "note": "1s of surface O bonded to Hf, and to Hf of the species; its sort is unchecked against measurements", "r²SCAN": -0.26, "HSE06": -0.28, "PBEsol": -0.27}, {"member": "HfCp(NMe₂)₃", "note": "1s of surface O bonded to Hf, and to Hf of the species; its sort is unchecked against measurements", "r²SCAN": -0.38, "HSE06": -0.4, "PBEsol": -0.36}], "agreement": {"margin": 0.1, "all methods": {"on_each_member's_sign": {"agree": 2, "disagree": 0}, "on_each_pair's_order": {"agree": 0, "disagree": 0, "too_close_to_tell": 1}}, "HSE06 against r²SCAN": {"on_each_member's_sign": {"agree": 2, "disagree": 0}, "on_each_pair's_order": {"agree": 1, "disagree": 0}, "mean_difference": -0.02, "mean_absolute_difference_as_percent_of_the_mean_size": 6.3, "mean_absolute_difference_in_changes_between_members_as_percent_of_their_mean_size": 0.0}, "PBEsol against r²SCAN": {"on_each_member's_sign": {"agree": 2, "disagree": 0}, "on_each_pair's_order": {"agree": 0, "disagree": 0, "too_close_to_tell": 1}, "mean_difference": 0.005, "mean_absolute_difference_as_percent_of_the_mean_size": 4.7, "mean_absolute_difference_in_changes_between_members_as_percent_of_their_mean_size": 25.0}}}]}